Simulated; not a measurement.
{"formula": "AgRu(SO4)2", "space_group": "C2/m", "property": "dielectric response", "method": {"name": "r²SCAN finite displacements for the vibrations and the Born charges, by forces and Berry phases, and HSE06 perturbation theory for the electronic permittivity, at 0 K, in its magnetic order and averaged over that order's domains", "program": "dft", "known_error": "In our tests of this method on magnetic insulators in which HSE06 gave a value, most of them with a U, the electronic permittivity was typically 5% from the measured one (12 crystals, whose mean errors reached 10%), and the static one typically 7% (15, many measured at room temperature, whose mean errors reached 21%), but no tested crystal had a moment on a 4d or 5d metal."}, "notes": ["Perturbation theory here doesn't take r²SCAN with spin, so the electronic permittivity is HSE06's, on the same structure.", "The indices and the reflectance, at normal incidence, hold well below the gap and above the vibrations, and the polarisability is by Clausius and Mossotti's relation. A single permittivity is a mean over directions, and the single index and the reflectance follow from the mean electronic permittivity. The principal indices are listed lowest first, and the birefringence is their spread.", "Tensors have x along a and y in the plane of a and b, and a Born tensor is that of the atom at its site's listed position, with a row for each direction of the field. An element's sites are numbered in the structure's order.", "The listed frequencies are harmonic, at Γ and transverse, with each degenerate set given once. Stability away from Γ wasn't calculated.", "The remaining notes are on the crystal's structure and ground state.", "r²SCAN can choose the wrong magnetic order, or give one to a crystal that really has none."], "caution": "Some of these results are doubtful; see the notes after them.", "values": {"static_permittivity": 7.92, "electronic_permittivity": 3.3, "ionic_permittivity": 4.62, "refractive_index": 1.82, "principal_refractive_indices": [1.748, 1.819, 1.881], "birefringence": 0.133, "reflectance_below_the_gap": 0.084, "electronic_polarisability_Å3_per_formula_unit": 15.8, "static_permittivity_tensor": [[6.06, 0, 0.04], [0, 12.4, 0], [0.04, 0, 5.35]], "electronic_permittivity_tensor": [[3.2, 0, 0.12], [0, 3.54, 0], [0.12, 0, 3.16]], "born_charges_e": [{"site": "Ag", "mean": 1.48, "tensor": [[1.37, 0, 0.01], [0, 1.18, 0], [0.26, 0, 1.88]]}, {"site": "Ru", "mean": 3.3, "tensor": [[3.13, 0, 0.49], [0, 3.96, 0], [-0.13, 0, 2.82]]}, {"site": "S", "mean": 4.34, "tensor": [[4.31, 0, -0.85], [0, 5.37, 0], [0.66, 0, 3.36]]}, {"site": "O1", "mean": -1.54, "tensor": [[-2.48, 0, 1.44], [0, -0.84, 0], [0.62, 0, -1.3]]}, {"site": "O2", "mean": -1.47, "tensor": [[-1.38, 0, -0.39], [0, -1.19, 0], [-0.66, 0, -1.86]]}, {"site": "O3", "mean": -1.86, "tensor": [[-1.35, -1.0, -0.23], [-1.05, -2.96, -0.65], [-0.34, -0.55, -1.27]]}], "infrared_active_frequencies_cm-1": [44, 75, 116, 130, 194, 202, 284, 291, 416, 445, 502, 581, 583, 692, 883, 919, 1064, 1220], "permittivity_that_each_adds": [1.49, 0.23, 0.42, 0.01, 0.18, 0.0, 0.8, 0.23, 0.06, 0.02, 0.09, 0.05, 0.01, 0.06, 0.54, 0.12, 0.21, 0.1], "other_optical_frequencies_cm-1": [78, 126, 187, 195, 256, 332, 431, 487, 570, 571, 683, 838, 950, 1092, 1278], "highest_polar_longitudinal_frequency_cm-1": 1282}, "structure": {"cell": {"a": 8.05, "b": 5.175, "c": 7.312, "beta": 89.38}, "sites": [["Ag", "2a", 0, 0, 0], ["Ru", "2c", 0, 0, 0.5], ["S", "4i", 0.3619, 0, 0.2859], ["O", "4i", 0.252, 0, 0.4476], ["O", "4i", 0.2829, 0, 0.1099], ["O", "8j", 0.0248, 0.2666, 0.7026]], "relaxed_in": "r²SCAN", "starting_structure": "a calculated one, made by putting other elements into a structure from the Materials Project or the Crystallography Open Database and relaxing it with the learned potential PET-OMat"}, "ground_state": {"method": "r²SCAN", "program": "dft", "energy_above_hull_meV_per_atom": 0, "magnetic_order": "antiferromagnetic"}, "notes_on_the_results": {"notes": ["Of the 4.62 that the ions add to the mean permittivity, 1.49 comes from the vibration at 44 cm⁻¹ (kinetic energy 71% Ag and 14% O), 0.80 from that at 284 cm⁻¹ (52% Ru and 46% O) and 0.54 from that at 883 cm⁻¹ (56% O and 44% S). The polar vibrations' mean frequency, weighted by what each adds and taken over inverse squares, is 73 cm⁻¹.", "The lowest optical vibration's kinetic energy is 71% Ag and 14% O, and the highest one's 56% O and 44% S.", "Where the gap without exact exchange is narrow or closed, as it is here, HSE06's electronic permittivity can be far off.", "The structure's symmetry forbids piezoelectricity.", "For comparison, the crystal was relaxed again and calculated wholly in PBEsol, with a U of 3.5 eV on Ru. Its volume there is 1.0% larger. Its gap on the k-mesh is then 1.60 eV. That gives a mean electronic permittivity of 3.95 and a static one of 10.0, with the lowest vibration at 30 cm⁻¹. That relaxation, and any run in PBEsol with phonons or Berry phases, count in this record's times, but not in its values.", "The remaining notes are on the crystal's structure and ground state.", "Without a U, the gap in r²SCAN of a compound with moments on an open d shell can be several times too narrow.", "The ground state leaves out spin–orbit coupling, which is strong on Ru, and can change or remove the moments, and with them the order and any gap."]}, "run_times": {"this_property": ["r²SCAN finite-difference Γ-point phonons with their ground state (24 atoms, 144 k-points, spin-polarised): 22 min on 16 vCPUs (AMD EPYC).", "r²SCAN single point with Berry-phase polarisation, 37 runs (24 atoms, 200 k-points, spin-polarised): 30 to 94 s each on 16 vCPUs (AMD EPYC), summing to 46 min.", "HSE06 single point (24 atoms, 32 k-points, spin-polarised): 70 s on 16 vCPUs (AMD EPYC).", "HSE06 DFPT permittivity and Born charges with their ground state (24 atoms, 32 k-points, further k-points of its own for the field's response, spin-polarised): 8.8 min on 32 vCPUs (AMD EPYC).", "PBEsol+U single point, 4 runs (24 atoms, spin-polarised): from 13 s (18 k-points, light settings) to 26 s (32 k-points) on 4 vCPUs (AMD EPYC), summing to 72 s.", "PBEsol+U single point (24 atoms, 144 k-points, spin-polarised): 23 s on 16 vCPUs (AMD EPYC).", "PBEsol+U search for the lowest filling of the orbitals, 2 runs (24 atoms, 8 k-points, spin-polarised, light settings): 16 to 48 s each on 4 vCPUs (AMD EPYC).", "PBEsol+U relaxation (24 atoms, 32 k-points, spin-polarised, 8 steps): 20 s on 16 vCPUs (AMD EPYC).", "PBEsol+U single point with band energies, 2 runs (24 atoms, 144 k-points, spin-polarised): 38 s (bands at 68 k-points) and 51 s (bands at 135 k-points) on 16 vCPUs (AMD EPYC).", "PBEsol+U DFPT Γ-point phonons, permittivity and Born charges with their ground state (24 atoms, 60 k-points, further k-points of its own for the field's response, spin-polarised): 4.7 min on 16 vCPUs (AMD EPYC).", "PBEsol+U DFPT Γ-point phonons with their ground state (24 atoms, 216 k-points, spin-polarised): 29 min on 16 vCPUs (AMD EPYC).", "Together these used 33 vCPU-hours."]}}